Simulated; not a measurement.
{"formula": "La2Pt3AuAs4", "space_group": "P-4m2", "property": "plasma frequency and Fermi velocity", "method": {"name": "r²SCAN", "program": "The DFT code and BoltzTraP2 26.3.1", "known_error": "In our tests on 28 metals, its plasma frequencies missed the measured ones by 13% in the median and were mostly too high, most of all in the magnets Fe and FeSn, at 1.7 and 2.6 times the measured."}, "notes": ["BoltzTraP2 interpolated the bands from 1617 irreducible k-points. The sums over the Fermi surface are at 300 K, without spin–orbit coupling. The plasma frequency is Drude's, unscreened. All electrons are taken to have one mean free path λ, which isn't calculated. Correlations that make electrons heavier are left out."], "structure": {"cell": {"a": 4.551, "c": 9.765}, "sites": [["La", "2g", 0, 0.5, 0.2517], ["Pt", "1a", 0, 0, 0], ["Pt", "2g", 0, 0.5, 0.6118], ["Au", "1b", 0.5, 0.5, 0], ["As", "1c", 0.5, 0.5, 0.5], ["As", "1d", 0, 0, 0.5], ["As", "2g", 0, 0.5, 0.8657]], "relaxed_in": "r²SCAN", "starting_structure": "a calculated one from the Alexandria database"}, "values": {"plasma_frequency_eV": 3.52, "rms_fermi_velocity_1e5_m_per_s": 5.59, "resistivity_times_mean_free_path_1e-16_ohm_m2": 23.8, "lowest_plasma_frequency_eV": 2.25, "highest_plasma_frequency_eV": 4.0, "resistivity_times_mean_free_path_along_best_axis_1e-16_ohm_m2": 18.8, "resistivity_times_mean_free_path_along_worst_axis_1e-16_ohm_m2": 51.6}, "ground_state": {"method": "r²SCAN", "program": "dft", "energy_above_hull_meV_per_atom": 109, "magnetic_order": "none"}, "notes_on_the_results": {"notes": ["The plasma frequency is 4.00 eV in the ab plane and 2.25 along c, with a root mean square of 3.52. On their own k-mesh, these sums have 0.31 states per eV and atom at the Fermi level.", "The resistivity times λ is 18.8 × 10⁻¹⁶ Ω m² in the ab plane and 51.6 along c, with a harmonic mean of 23.8."]}, "run_times": {"this_property": ["r²SCAN single point with band energies (10 atoms, 216 k-points, bands at 50 k-points): 29 s on 4 vCPUs (Intel Xeon).", "r²SCAN single point with band energies, 9 runs (10 atoms, 216 k-points): from 19 s (bands at 108 k-points) to 75 s (bands at 320 k-points) on 16 vCPUs, summing to 6.8 min.", "BoltzTraP2, band interpolation and Boltzmann transport, 5 runs (10 atoms, 6 bands): from 4 s (50 irreducible k-points) to 20 s (1,617 irreducible k-points) on 4 vCPUs (Intel Xeon), summing to 43 s.", "Together these used 1.9 vCPU-hours."]}}